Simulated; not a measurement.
{"film": "amorphous In–Ga–Zn oxide (In:Ga:Zn = 1:3:6)", "defect": "one added H", "series": "Added H atoms in amorphous In–Ga–Zn oxide (In:Ga:Zn = 1:3:6), from site to site", "method": "Plane-wave PAW DFT in our DFT code, at the one k-point (¼, ¼, ¼) and at the film's own fixed lattice. r²SCAN found the structures, with the middle of a smooth cutoff at 330 eV in the searches and then at 540 eV. HSE06, DD-PBE0 and HISS are single points at those structures, at 510 eV. DD-PBE0 has 1/ε∞ = 0.288 of exact exchange, by the film's calculated ε∞, and HISS is a double range-separated hybrid. An even number of electrons was relaxed without spin, and then tested for a lower magnetic state in r²SCAN, but in the hybrids only at saddles with a narrow gap. \"HSE06, relaxed\" is no single point, but has each structure converged again in HSE06. At each charge DFT relaxed starting structures about the site, and for a full shell that stayed there a learned potential proposed more. The lowest form at the site was taken, which needn't be the lowest in the cell. Where hops were searched, it then settled, step by step, into any lower minimum that it reaches with its electrons kept, either over less than 0.2 eV or, if that minimum is no hop away, by a way no higher than its lowest hop. Values are for the settled form unless they say otherwise. H was searched throughout one sphere, of radius 3.5 Å about an O, so its forms lie at different places. At +1 it's a hydroxyl. At −1 it was searched as H⁻ on metal, and separately as a hydroxyl beside two electrons that metals trap within 4.2 Å of the H, and a level takes the lower of those in each method unless it says otherwise. That second search mostly began by drawing two metals together as the O between them made way. It had no learned potential, hops or settling, so how fast its form arises is unknown, and charge 0 wasn't started from it. A formation energy has the Fermi level at the conduction edge, counts O from ½O₂ and H from ½H₂ at rest, and has Kumagai and Oba's correction for a charge's images. A level (q/q′) is the Fermi level at which those charges tie. Levels are counted from the same method's conduction edge in the perfect cell, with its atoms at rest, so a negative one is in the gap and a positive one in the band. That edge is at Γ, from a 2×2×2 mesh. Electrons that spread over more than a quarter of the atoms are the band's, and give no value. Atoms' shares and charges, lengths and harmonic wavenumbers are r²SCAN's. A free energy adds the ideal gas and three modes for each atom that comes or goes, and no other change in the film's vibrations or edges. To see whether the glass itself had relaxed, each full shell's form was undone, with any missing O put back in the best of up to 25 holes. A form one hop away wasn't, and may include such a gain. It's the end of one of the lowest few hops, and others may end lower. In, Ga and Zn count as bonded to O within 2.65, 2.35 and 2.5 Å, and to H within 2.45, 2.2 and 2.25. A bond to O is broken or made if it passes that by 0.15 Å on both sides. Coordinates are in Å from the O, the vacant site, the H or the middle of two H.", "film's_making": "The film is modelled by 8 cubic, periodic and stoichiometric cells of 154 atoms, with no surface and no hydrogen of their own. A learned potential cooled each from a melt, at 10 K/ps from 1,900 to 700 K, at no pressure. r²SCAN relaxed the cells to zero pressure, though a cube keeps a shear stress of about 1 GPa, and aged them: it put a vacancy (neutral, and +2) or a proton at each O, or a hydride beside each metal atom, relaxed, undid that and relaxed again, and kept any form that was over 0.04 eV lower with no O–O or metal–metal bond. A wider search can still find lower ones. A sputtered or ALD film isn't made so, and its structure may differ.", "known_errors": "At 34 sites r²SCAN's search was repeated with twice the effort and another seed. Of their 60 forms, 49 kept their energy within 0.05 eV. Seven came out lower, by up to 0.4 eV (about 30% of r²SCAN's gap), and four higher, by up to 0.75. Forms in five compositions were relaxed again in cells eight times as large, in r²SCAN at the lower cutoff and with no new search. Some bare vacancies then gave their electrons to the band, and fell by 0.4 to 1.5 eV (30% of r²SCAN's gap or more), so the small cell can hold forms that a film wouldn't. They were all three neutral ones whose filled level lay within 0.3 eV of the conduction edge, three of 13 from there to 0.7, and seven of nine at +1 within 0.6, but none of 13 deeper forms. With electrons kept at the defect, 39 levels moved by 0.05 eV (root mean square; 4% of that gap), and 81 formation energies by 0.06, but 20 others, in which more than five atoms move over 0.5 Å, by 0.18 (15%). At the same structures, 16 r²SCAN levels differed in VASP by 0.04 eV, and 40 formation energies by 0.07 (root mean squares; 3 and 5% of the gap). From each method's conduction edge, 29 levels lay on average 0.57 eV higher in r²SCAN than in the RPA with G₀W₀'s edge, and 0.40 higher in HSE06 (19 and 14% of G₀W₀'s gap). DD-PBE0's and HISS's differed from the RPA's by 2 and 5% of it (root mean squares), though their gaps are 17% wider. Those tests were made before the hydroxyl was searched at −1. With about twice the starts its energy stayed within 0.05 eV at 17 of 24 sites, fell at six, by up to 0.3 eV (about 25% of r²SCAN's gap), and rose at one, by 0.4. A site then also starts from the whole cell's other minima, which lowered about one in eight, by a median of 0.3 eV and up to 1.2. Others may be missed by as much. In cells eight times as large, 20 forms with two electrons trapped beside one H were relaxed again too. Five of the nine whose filled level lay over r²SCAN's conduction edge or within 0.3 eV of it gave them to the band, but none of 11 deeper ones. With their electrons kept, their levels moved by 0.05 eV (root mean square; 3% of r²SCAN's gap). With the hydroxyl, 13 r²SCAN levels differed in VASP by 0.02 eV (2% of the gap), and 11 lay on average 0.57 eV over the RPA's, HSE06's 0.36 over, DD-PBE0's 0.04 under and HISS's 0.06 over (19, 12, 1 and 2% of G₀W₀'s gap). The correction for images puts its whole charge at the H, which by a model of two point charges lowers its level by about 0.02 eV.", "lab_check": "We found no measured thermodynamic level or formation energy of this defect in an amorphous film, so those and their trends with composition are unchecked. r²SCAN and HSE06 make H a shallow donor in crystalline ZnO, In₂O₃ and β-Ga₂O₃, as H or muonium is observed to be, while DD-PBE0 and HISS put its (+1/−1) level 0.3 eV under β-Ga₂O₃'s conduction edge. In dense amorphous InGaZnO₄ each method makes the lowest H⁺ stabler than the lowest H⁻ up to the conduction edge, in all eight cells, and in HSE06 no neutral atom was stable at any of 58 sites, as measured carriers and muons imply. A hydroxyl beside two trapped electrons, which was searched after that check, is stabler than the cell's lowest H⁺ at the edge in one of them in DD-PBE0 and HISS, and in none in r²SCAN or HSE06. With no bar set, H⁻'s filled level there (at the 50 or so sites where it stood out from the valence band) was on average 27% shallower in HSE06 than a measured state that grows with H but may be OH's, and 3 to 6% deeper in HISS and DD-PBE0. Five of hydrogen's harmonic wavenumbers in crystalline ZnO and In₂O₃ were 5.3% from measured ones in r²SCAN (root mean square, with the stretches' anharmonicity taken out), which just misses our bar of 5%. HSE06's gap of amorphous InGaZnO₄ is 21% under measured ones, and DD-PBE0's and HISS's are 8 to 9% over.", "cell": {"atoms": "In7 Ga21 Zn42 O84", "side_Å": 12.53, "film's_density_g/cm³": 5.44}, "site": "cell 1, site 139, an O that was chosen at random, apart from its cell's others", "cell's_gap_eV": {"r²SCAN": 1.19, "HSE06": 2.36, "DD-PBE0": 3.43, "HISS": 3.23, "HSE06, relaxed": 2.4}, "calculated_static_permittivity_in_the_correction": 11.7, "charges": [{"charge": "+1", "starting_structures": "56, of which 2 went to another place or bonding", "hydrogen_is": "a hydroxyl", "hydrogen": [{"nearest_O_Å": 1.013, "next_O_Å": 1.61, "between_those_O_Å": 2.62, "nearest_O's_metals": "Ga at 2.01 Å (4 O), Zn at 2.07 Å (4 O), In at 2.27 Å (5 O)", "Bader_charge_e": 0.62}], "from_the_chosen_site_Å": 1.73, "film's_change": {"furthest_move": "O by 0.40 Å"}, "atoms_within_3.5_Å_xyz": "H 0.00 0.00 0.00; O -0.68 0.40 -0.63; O 0.97 -0.53 1.16; Ga 0.02 2.28 -0.75; In 0.47 -0.07 -2.53; In -0.72 -0.18 2.54; O 1.49 1.53 -1.59; Zn -2.39 -0.64 -1.16; Zn 0.47 -2.57 1.14; O 1.00 -2.00 -2.13; Ga 2.77 -0.03 1.39; O -2.60 0.22 1.84; O 0.57 3.06 0.80; O -1.30 -2.23 2.18", "H's_wavenumbers_cm⁻¹": [2775, 1208, 1132], "formation_energy_eV": {"r²SCAN": -0.74, "HSE06": -0.53, "DD-PBE0": -0.1, "HISS": -0.26, "HSE06, relaxed": -0.5}, "of_which_the_images'_correction_in_r²SCAN_eV": 0.14, "to_add_for_a_free_energy_eV": {"for its H, against 0.05 bar of H₂": {"250 °C": 0.56}}}, {"charge": "0", "searched_without": "any start from the hydroxyl beside trapped electrons, which with one electron may be a form too, and the lowest", "starting_structures": "2, of which 1 trapped their charge elsewhere in the film and 1 gave electrons to the conduction band", "no_form": "r²SCAN found none here, and the hybrids weren't tried."}, {"charge": "−1", "searched_as": "H⁻ on metal", "starting_structures": "45, of which 4 went to another place or bonding and 5 gave electrons to the conduction band", "hydrogen_is": "H on metal", "hydrogen": [{"nearest_O_Å": 2.532, "its_metals": "Ga at 1.57 Å (3 O), In at 2.44 Å (5 O)", "Bader_charge_e": -0.43}], "from_the_chosen_site_Å": 3.39, "film's_change": {"furthest_move": "Ga by 0.95 Å", "move_over_0.5_Å": "1 Ga, 1 Zn and 3 O", "bonds_broken": "1 Ga–O and 1 Zn–O", "bonds_made": "1 Ga–O and 1 Zn–O"}, "atoms_within_3.5_Å_xyz": "H 0.00 0.00 0.00; Ga 1.24 -0.80 0.55; In -2.34 0.06 -0.68; O -1.56 1.99 -0.11; O 2.66 0.44 0.24; O -1.86 -1.95 -0.53; O 1.14 -2.54 -0.04; Zn -0.10 2.72 0.97; O 1.30 -1.04 2.40; Ga -0.27 -2.64 -1.26; Ga 2.23 1.66 -1.21; O 0.75 1.66 2.44; Ga -0.04 0.02 3.13; O 1.16 2.94 -0.53; O 2.08 0.55 -2.57; O -1.78 -0.51 2.89; O -2.03 0.52 -2.72; O 0.22 -1.95 -2.86", "H's_wavenumbers_cm⁻¹": [1890, 730, 540], "formation_energy_eV": {"r²SCAN": 0.54, "HSE06": 0.4, "DD-PBE0": -0.02, "HISS": 0.16, "HSE06, relaxed": 0.37}, "of_which_the_images'_correction_in_r²SCAN_eV": 0.09, "to_add_for_a_free_energy_eV": {"for its H, against 0.05 bar of H₂": {"100 °C": 0.31}}}, {"charge": "−1", "searched_as": "a hydroxyl beside two trapped electrons", "starting_structures": "94, of which 11 went to another place or bonding, 17 gave electrons to the conduction band and 5 trapped their charge elsewhere in the film. The structure given was relaxed from a minimum of another search in this cell", "hydrogen_is": "a hydroxyl", "hydrogen": [{"nearest_O_Å": 0.972, "next_O_Å": 2.53, "between_those_O_Å": 3.42, "nearest_O's_metals": "Zn at 2.09 Å (4 O), Zn at 2.09 Å (3 O), Zn at 2.09 Å (4 O)", "Bader_charge_e": 0.58}], "trapped_electrons": {"of_the_highest_filled_level": "Ga with 3 O has 15% (and gains 0.67 e), Zn with 3 O has 14% (and gains 0.42 e), Zn with 3 O has 6% (and gains 0.15 e)", "closest_of_those_metals": "Ga–Zn at 2.48 Å, against 3.17 in the perfect film"}, "from_the_chosen_site_Å": 2.91, "film's_change": {"furthest_move": "O by 2.72 Å", "move_over_0.5_Å": "3 O and 3 Zn", "bonds_broken": "1 In–O, 2 Ga–O and 4 Zn–O", "bonds_made": "3 In–O, 1 Ga–O and 3 Zn–O"}, "atoms_within_3.5_Å_xyz": "H 0.00 0.00 0.00; O -0.86 -0.33 0.31; Zn -0.68 -2.38 -0.09; Zn -2.22 0.36 -1.12; O 1.41 1.70 -1.24; Zn -1.28 0.45 2.20; O 1.22 -2.12 -1.00; O -1.59 2.22 -0.86; Ga 0.11 2.90 -0.71; O 0.50 -2.86 1.52; Zn 1.69 -1.28 -2.64; O 2.64 1.54 1.58", "H's_wavenumbers_cm⁻¹": [3657, 882, 762], "trapped_electrons'_Kohn–Sham_level_eV": {"r²SCAN": -1.02, "HSE06": -1.81, "DD-PBE0": -2.78, "HISS": -2.41, "HSE06, relaxed": -1.83}, "formation_energy_eV": {"r²SCAN": 0.07, "HSE06": -0.07, "DD-PBE0": -0.47, "HISS": -0.17, "HSE06, relaxed": -0.1}, "of_which_the_images'_correction_in_r²SCAN_eV": 0.01, "relaxed_at_+1,_in_r²SCAN_at_the_lower_cutoff": {"over_the_form_given_at_+1_eV": 1.26, "film's_furthest_atom_from_its_first_place_Å": 2.68}}], "level_(+1/−1)_from_the_conduction_edge_eV": {"r²SCAN": 0.4, "HSE06": 0.23, "DD-PBE0": -0.18, "HISS": 0.04, "HSE06, relaxed": 0.2}, "that_level_with_each_form_at_−1_eV": {"searched as H⁻ on metal": {"r²SCAN": 0.64, "HSE06": 0.47, "DD-PBE0": 0.04, "HISS": 0.21, "HSE06, relaxed": 0.44}, "searched as a hydroxyl beside two trapped electrons": {"r²SCAN": 0.4, "HSE06": 0.23, "DD-PBE0": -0.18, "HISS": 0.04, "HSE06, relaxed": 0.2}}, "stable_charge_at_the_conduction_edge,_before_any_hop": {"r²SCAN": "+1", "HSE06": "+1", "DD-PBE0": "−1", "HISS": "+1", "HSE06, relaxed": "+1"}, "those_methods_agree_on_it": false, "repeats": [{"method": "r²SCAN in VASP 6.6.1, with its usual PAW potentials (In_d, Ga_d, Zn, O and H), at 600 eV and at the same k-point and structures. Where a filled level lies within 0.5 eV of the conduction edge, the lower of a singlet and a triplet is taken. A charged cell's PBEsol start warns of BRMIX, as it begins from neutral atoms. The gases, the alignment, the gap and the edge are VASP's own, the last two from a run at Γ alone.", "cell's_gap_eV": 1.14, "formation_energy_by_charge,_with_the_first_form_at_−1_eV": {"+1": -0.72, "−1": 0.48}, "level_(+1/−1)_with_the_first_form_at_−1,_from_the_conduction_edge_eV": 0.6}], "notes": ["In the second form at −1, the film doesn't go back once the defect is undone, but in r²SCAN stays 1.79 eV over where it began."], "note_on_the_runs": "A run of rough relaxations has up to four, with the time of all and the steps of the longest.", "run_times": ["rough r²SCAN relaxations of a search, in our DFT code, 29 runs (154 to 155 atoms): 34 to 729 s each on 8 vCPUs (AMD EPYC, Intel Xeon).", "relaxations with a learned potential, and not DFT, 2 runs (155 atoms): 5 s each on one shared H100.", "r²SCAN relaxation and single point, in our DFT code, 4 runs (154 to 155 atoms): 124 to 237 s each on 8 vCPUs (AMD EPYC, AMD EPYC 9755).", "single points in HSE06, DD-PBE0, HISS, with the search for lower states, in our DFT code (155 atoms): 1,560 s on 16 vCPUs (Intel Xeon).", "HSE06 relaxation and single point, in our DFT code, 2 runs (155 atoms): 320 to 506 s each on 16 vCPUs (AMD EPYC, Intel Xeon).", "r²SCAN force constants by finite differences, in our DFT code, 3 runs (155 atoms): 158 to 491 s each on 8 vCPUs (AMD EPYC, AMD EPYC 9755).", "rough r²SCAN relaxations of a search, in our DFT code, 29 runs (154 to 155 atoms): 128 to 2,027 s each on 4 vCPUs (AMD EPYC, AMD EPYC 9755, Intel Xeon).", "single points in HSE06, DD-PBE0, HISS, with the search for lower states, in our DFT code, 2 runs (155 atoms): 40 to 57 s each on one H100.", "the molecule H₂ in each method, in our DFT code (2 atoms): 46 s on one H200.", "HSE06 relaxation and single point, in our DFT code (155 atoms): 22 s on one H100.", "rough r²SCAN relaxations of a search, in our DFT code (154 atoms): 11 s on one H200.", "r²SCAN relaxation and single point, in our DFT code (154 atoms): 17 s on one H200.", "single points in HSE06, DD-PBE0, HISS, with the search for lower states, in our DFT code (154 atoms): 40 s on one H200.", "HSE06 relaxation and single point, in our DFT code (154 atoms): 32 s on one H200.", "single points in r²SCAN, HSE06, DD-PBE0, HISS, with the search for lower states, in our DFT code (154 atoms): 99 s on one H200.", "single points in HSE06, with the search for lower states, in our DFT code (154 atoms): 35 s on one H200."]}